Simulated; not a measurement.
{"formula": "Hg2OCl", "space_group": "C2/c", "property": "electric field gradients and quadrupole couplings", "method": {"name": "r²SCAN", "program": "dft", "known_error": "These runs use's own PAW data, which differ from the ground state's."}, "notes": ["The gradients are for atoms at rest. Vzz is the tensor's principal value of largest size. A coupling is the size of eQVzz/h, for the isotope's tabulated quadrupole moment Q (Stone, IAEA, INDC(NDS)-0833, 2021). A site's number counts its element's sites in the structure's order.", "Spin–orbit coupling is left out, which can move the gradients at and beside Hg. In our tests it moved some heavy elements' by next to nothing, and Bi's in Bi₂Se₃ by over half.", "The remaining notes are on the crystal's structure and ground state.", "The gap in r²SCAN is typically 20 to 30% too narrow, by our tests."], "caution": "Some of these results are doubtful; see the notes after them.", "values": {"sites": {"Hg1": {"Vzz_1e21_V_per_m2": -62.2, "asymmetry": 0.19, "Vzz_axis": "towards a neighbouring O", "isotope": "201Hg", "quadrupole_coupling_size_MHz": 582, "highest_NQR_line_MHz": 293}, "Hg2": {"Vzz_1e21_V_per_m2": 24.2, "asymmetry": 0.5, "Vzz_axis": "at 87° to its shortest bond (to O)", "isotope": "201Hg", "quadrupole_coupling_size_MHz": 227, "highest_NQR_line_MHz": 118}, "Hg3": {"Vzz_1e21_V_per_m2": -26.1, "asymmetry": 0.85, "Vzz_axis": "at 36° to its shortest bond (to O)", "isotope": "201Hg", "quadrupole_coupling_size_MHz": 244, "highest_NQR_line_MHz": 136}, "O": {"Vzz_1e21_V_per_m2": 7.14, "asymmetry": 0.87, "isotope": "17O", "quadrupole_coupling_size_MHz": 4.42, "highest_NQR_line_MHz": 1.19}, "Cl": {"Vzz_1e21_V_per_m2": 8.27, "asymmetry": 0.79, "isotope": "35Cl", "quadrupole_coupling_size_MHz": 16.3, "highest_NQR_line_MHz": 8.98}}}, "structure": {"cell": {"a": 12.034, "b": 5.957, "c": 9.612, "beta": 105.44}, "sites": [["Hg", "4c", 0.25, 0.25, 0], ["Hg", "4e", 0, 0.5907, 0.25], ["Hg", "8f", 0.0493, 0.1928, 0.3956], ["O", "8f", 0.0792, 0.1769, 0.9385], ["Cl", "8f", 0.1924, 0.2882, 0.6435]], "relaxed_in": "r²SCAN", "starting_structure": "a measured one from the Crystallography Open Database"}, "ground_state": {"method": "r²SCAN", "program": "dft", "energy_above_hull_meV_per_atom": 4, "magnetic_order": "none"}, "notes_on_the_results": {"notes": ["We haven't compared a gradient at Hg1, Hg2 and Hg3 with measurement, so the known error doesn't cover it.", "Where the asymmetry is near 1, Vzz's sign and axis say little.", "The remaining notes are on the crystal's structure and ground state.", "Only estimates put some other structures of this formula higher, so one may still be lower. They rest partly on a stored DFT result in the DFT code's r²SCAN+rVV10, shifted by a fit to the scale of the DFT code's r²SCAN, and partly on a structure that a learned potential relaxed, and DFT didn't."]}, "run_times": {"this_property": ["r²SCAN single point with electric field gradients (16 atoms, 120 k-points): 23 s on 4 vCPUs (Intel Xeon)."]}}